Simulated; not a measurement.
{"formula": "Sr3Ag2In9", "space_group": "Immm", "property": "plasma frequency and Fermi velocity", "method": {"name": "r²SCAN", "program": "The DFT code and BoltzTraP2 26.3.1", "known_error": "In our tests on 28 metals, its plasma frequencies missed the measured ones by 13% in the median and were mostly too high, most of all in the magnets Fe and FeSn, at 1.7 and 2.6 times the measured."}, "notes": ["BoltzTraP2 interpolated the bands from 1642 irreducible k-points. The sums over the Fermi surface are at 300 K, without spin–orbit coupling. The plasma frequency is Drude's, unscreened. All electrons are taken to have one mean free path λ, which isn't calculated. Correlations that make electrons heavier are left out."], "structure": {"cell": {"a": 4.849, "b": 10.798, "c": 14.137}, "sites": [["Sr", "2a", 0, 0, 0], ["Sr", "4i", 0, 0, 0.3038], ["Ag", "4h", 0, 0.1867, 0.5], ["In", "2d", 0.5, 0, 0.5], ["In", "8l", 0, 0.2832, 0.1402], ["In", "8l", 0, 0.3658, 0.346]], "relaxed_in": "r²SCAN", "starting_structure": "a calculated one from the Alexandria database"}, "values": {"plasma_frequency_eV": 3.19, "rms_fermi_velocity_1e5_m_per_s": 6.68, "resistivity_times_mean_free_path_1e-16_ohm_m2": 34.5, "lowest_plasma_frequency_eV": 2.46, "highest_plasma_frequency_eV": 3.81, "resistivity_times_mean_free_path_along_best_axis_1e-16_ohm_m2": 25.5, "resistivity_times_mean_free_path_along_worst_axis_1e-16_ohm_m2": 54.7}, "ground_state": {"method": "r²SCAN", "program": "dft", "energy_above_hull_meV_per_atom": 2, "magnetic_order": "none"}, "notes_on_the_results": {"notes": ["The plasma frequency is 3.81 eV along a, 3.15 along c and 2.46 along b, with a root mean square of 3.19. On their own k-mesh, these sums have 0.23 states per eV and atom at the Fermi level.", "The resistivity times λ is 25.5 × 10⁻¹⁶ Ω m² along a, 34.0 along c and 54.7 along b, with a harmonic mean of 34.5."]}, "run_times": {"this_property": ["r²SCAN single point with band energies, 10 runs (14 atoms, 135 k-points): from 15 s (bands at 54 k-points) to 64 s (bands at 821 k-points) on 16 vCPUs (AMD EPYC), summing to 7.8 min.", "BoltzTraP2, band interpolation and Boltzmann transport, 5 runs (14 atoms): from 3 s (6 bands, 54 irreducible k-points) to 17 s (7 bands, 1,642 irreducible k-points) on 4 vCPUs (Intel Xeon), summing to 37 s.", "Together these used 2.1 vCPU-hours."]}}